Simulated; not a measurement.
{"formula": "La2BeSiN", "space_group": "P2_1/m", "property": "relaxed structure and formation energy", "method": {"name": "r²SCAN", "program": "dft", "known_error": "On compounds other than oxides and halides in our tests, it missed measured formation enthalpies by 0.06 eV per atom and volumes by 1.6% on average. Its competing phases and elements may have used any of our builds. Put on one zero, their energies agreed within 0.13 meV per atom in nine of ten, but about one magnetic run in fifty ended in another state."}, "notes": ["A learned potential took the relaxation's first steps, and DFT finished it. No distortion of lower symmetry was looked for, except any that an order of spins or orbitals brings, so the crystal may be unstable against one.", "The hull is built from a list of measured and predicted phases of these elements, in the same method. Most of those were relaxed by a learned potential and then loosely by DFT, which in a few left the potential's cell as it was.", "The states at the Fermi level are averaged over about 0.1 eV.", "A label such as La1 counts that element's sites, in the structure's order.", "The formation energy is relative to double hcp La, hcp Be, diamond Si and N₂ molecules.", "Our list of phases has no other structure of this formula, so none was compared."], "values": {"formation_energy_eV_per_atom": -1.028, "energy_above_hull_meV_per_atom": 0, "cohesive_energy_eV_per_atom": 5.25, "band_gap_eV": 0.0, "states_at_fermi_level_per_eV_per_atom": 0.54, "unenhanced_sommerfeld_coefficient_mJ_per_K2_per_mol_of_atoms": 1.26, "density_g_per_cm3": 5.37, "volume_Å3_per_atom": 20.35, "magnetic_order": "none", "dimensions_of_bonding": 3, "is_polar": false, "nearest_neighbours_Å": {"Be–N": 1.62, "Be–Si": 2.34, "La–N": 2.46}, "neighbours": {"La1": "2 N at 2.68 Å (94° apart), 3 Be (2 at 3.01 and 1 at 3.18 Å), 4 Si (2 at 3.18, 1 at 3.23 and 1 at 3.46 Å) and 5 La (1 at 3.64, 2 at 3.87 and 2 at 3.93 Å)", "La2": "3 N (1 at 2.46 and 2 at 2.69 Å), 3 Be (2 at 3.07 and 1 at 3.20 Å), 3 Si (2 at 3.22 and 1 at 3.28 Å) and 7 La (3 at 3.64, 2 at 3.87 and 2 at 3.93 Å)", "Be": "1 N at 1.62 Å, 2 Si at 2.34 Å and 6 La at 3.01 to 3.20 Å", "Si": "2 Be at 2.34 Å (115° apart) and 7 La at 3.18 to 3.46 Å", "N": "1 Be at 1.62 Å and 5 La (1 at 2.46, 2 at 2.68 and 2 at 2.69 Å) [NBeLa₅ octahedron, angles 85 to 98°]"}, "shortest_distances_of_other_pairs_Å": {"Be–Be": 3.93, "Si–Si": 3.93}, "lowest_mixture_of_other_formulas": [{"formula": "La4Si3", "space_group": "I-43d", "share_of_atoms": 0.467, "formation_energy_eV_per_atom": -0.762, "structure_is_by_analogy": true}, {"formula": "LaBe2N2", "space_group": "P4/mbm", "share_of_atoms": 0.333, "formation_energy_eV_per_atom": -1.257, "structure_is_from": "our own calculations"}, {"formula": "LaBeN", "space_group": "Cmcm", "share_of_atoms": 0.2, "formation_energy_eV_per_atom": -1.077, "structure_is_from": "OQMD"}], "energy_above_that_mixture_meV_per_atom": -38}, "structure": {"cell": {"a": 6.503, "b": 3.93, "c": 8.4, "beta": 108.6}, "sites": [["La", "2e", 0.2089, 0.25, 0.3926], ["La", "2e", 0.2139, 0.25, 0.9603], ["Be", "2e", 0.555, 0.25, 0.758], ["Si", "2e", 0.6498, 0.25, 0.2928], ["N", "2e", 0.8181, 0.25, 0.8297]], "relaxed_in": "r²SCAN", "before_relaxation": {"source": "a calculated one from the Alexandria database", "space_group": "P2_1/m", "cell": {"a": 6.499, "b": 3.926, "c": 8.356, "beta": 108.44}, "sites": [["La", "2e", 0.2077, 0.25, 0.3927], ["La", "2e", 0.2146, 0.25, 0.9598], ["Be", "2e", 0.5555, 0.25, 0.758], ["Si", "2e", 0.6488, 0.25, 0.2925], ["N", "2e", 0.8192, 0.25, 0.8279]]}}, "notes_on_the_results": {"notes": ["Through its 2 N, La1 shares an edge with 1 La, and corners with 6 La (La–N–La 94 to 172°). Through its 3 N, La2 shares edges with 3 La, and corners with 6 La (La–N–La 94 to 172°). That count leaves out Be and Si.", "The relaxed crystal is itself among the listed phases, one from Alexandria.", "No lower state came from starting with parallel or opposed spins."]}, "run_times": {"relaxation_and_ground_state": ["The learned potential PET-MAD, first guess at the structure, which DFT may not use (10 atoms): 15 s on 4 vCPUs (AMD EPYC).", "r²SCAN single point, 10 runs: from 12 s (10 atoms, 168 k-points, light settings) to 61 s (10 atoms, 144 k-points, spin-polarised, light settings) on 4 vCPUs, summing to 4.9 min.", "r²SCAN single point, 2 runs (spin-polarised, light settings): 13 s (20 atoms, 84 k-points) and 21 s (10 atoms, 144 k-points) on 16 vCPUs (AMD EPYC).", "r²SCAN relaxation (10 atoms, 200 k-points, 6 steps): 21 s on 4 vCPUs (AMD EPYC 9R45).", "r²SCAN single point with band energies (10 atoms, 240 k-points, bands at 318 k-points): 43 s on 4 vCPUs (Intel Xeon 6975P-C).", "Together these used 34 vCPU-minutes."]}}